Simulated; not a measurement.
{"formula": "La2Rh6GeB", "space_group": "Pmmn", "property": "optical response and colour of a metal", "method": {"name": "r²SCAN", "program": "dft", "known_error": "In our tests on 21 metals, its reflectance near 633 nm missed the measured one by 4 percentage points in the median, but by 19 to 28 in copper, TiN and AuAl₂, and in an earlier test by 38 in VN."}, "notes": ["The spectrum is that of independent particles, without local fields or spin–orbit coupling. The free electrons' damping isn't calculated, but taken as 0.1 eV. The transitions between bands are smeared by 0.1 eV, and their lifetimes, which would smooth peaks and dips, are left out.", "A reflectance is a flat surface's at normal incidence, and the colour is that of its mirror reflection in daylight. They and ε are means over polarisations. The film is free-standing and has that mean ε, and the sunlight is AM1.5G. The sphere is far smaller than the wavelength, and a value for a range is a mean over photon energy.", "r²SCAN misplaces the f levels of La, so the transitions from or to them are unreliable.", "The lowest plasmon is taken as the first energy at which ε₁ rises through zero with an ε₂ under 2, or under 5 if that zero is sharp. The strongest peak of energy loss can lie far higher. Over 8 eV ε₁ often grazes zero, so the plasmon can be many eV wide, and another zero could have counted. Its energy hasn't been tested against measurement."], "values": {"unscreened_plasma_energy_of_free_electrons_eV": 2.36, "least_unscreened_plasma_energy_over_polarisations_eV": 2.28, "polarisation_of_plasmon_and_onset": "none, as they are those of the mean ε", "lowest_plasmon_eV": 12.01, "interband_onset_eV": null, "reflectance_percent": {"450 nm": 51, "550 nm": 52, "633 nm": 55, "650 nm": 56}, "permittivity_at_633_nm": {"ε1": 0.29, "ε2": 21}, "interband_ε2": {"0.5 eV": 38, "0.75 eV": 34, "1 eV": 36, "1.25 eV": 36, "1.5 eV": 33, "2 eV": 21, "3 eV": 15, "5 eV": 8.2}, "colour_CIELAB": {"L*": 78, "a*": 1, "b*": 2, "C*": 2}, "sunlight_absorbed_by_an_opaque_piece_percent": 44, "daylight_through_a_10_nm_film_percent": 22, "width_of_hyperbolic_range_eV": 0.0, "absorption_of_a_small_sphere_in_water_um2_per_um3": {"400 to 700 nm": 14, "700 to 1350 nm": 3.8}, "mean_interband_ε2_from_800_to_2500_nm": 35}, "structure": {"origin_choice": 2, "cell": {"a": 6.517, "b": 8.667, "c": 6.083}, "sites": [["La", "4e", 0.25, 0.5048, 0.2355], ["Rh", "4e", 0.25, 0.5156, 0.7054], ["Rh", "4f", 0.0235, 0.25, 0.5041], ["Rh", "4f", 0.5447, 0.25, 0.0481], ["Ge", "2a", 0.25, 0.25, 0.8262], ["B", "2b", 0.25, 0.75, 0.667]], "relaxed_in": "r²SCAN", "starting_structure": "a calculated one from the Alexandria database"}, "ground_state": {"method": "r²SCAN", "program": "dft", "energy_above_hull_meV_per_atom": 82, "magnetic_order": "none"}, "notes_on_the_results": {"notes": ["The free electrons' plasma energy is 2.36 eV (2.4 along a, 2.4 along b and 2.3 along c). The mean ε₁ first rises through zero at 0.42 eV, but with an ε₂ of 51 that is too damped to count as a plasmon. The lowest zero that is sharp, or has little loss, is the plasmon at 12.01 eV.", "The mean ε₂ of the transitions between bands is already over 1 at 0.3 eV, the lowest energy that is looked at, so no onset is given. A clear window, in which it stays under 1 just above the plasmon, is looked for only where the plasmon lies under 5 eV.", "At 633 nm, by axis, ε is −3.6 + 20i along a, −0.03 + 23i along b and 4.5 + 21i along c. Depending on the polarisation, it reflects 57% along a, 56% along b and 52% along c, a contrast of 5 points.", "The absorption of a small sphere of it in water has no strong, clear peak between 0.5 and 5 eV, but rises to 65 μm² per μm³ by 5 eV. The sphere's plasmon needs ε₁ near −3.5 and a small ε₂.", "From 1.45 eV to 3.96 eV, ε₁ is negative for one polarisation and positive for another, and that is the widest of several such stretches. But to count as hyperbolic it has to be larger in size than ε₂ in both, and no such range is 0.05 eV wide. Within that stretch it comes nearest at 1.68 eV, where ε is −7.5 + 30i along a, 5.4 + 31i along b and 6.9 + 27i along c."]}, "run_times": {"this_property": ["r²SCAN single point with independent-particle optics (20 atoms, 200 k-points, 100-point k-mesh for the optics, 352 bands, k·p interpolation between the k-points): 72 s on 16 vCPUs (AMD EPYC)."]}}